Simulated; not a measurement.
{"series": "Selective deposition: Ru(tmm)(CO)₃ [tricarbonyl(trimethylenemethane)ruthenium], after Si(nPr)(OMe)₃ [trimethoxy(propyl)silane], on two surfaces. The first is bare Ru(0001), and the second is each member in turn", "what_changes": "the second surface", "about": "These values are gathered from the members' own records, and the series may have further members that aren't given here. A pair of members is compared in the methods that have both. The methods disagree on it if two put it in opposite orders, each by more than any stated margin, and it's otherwise too close to tell if one is within that margin. Signs are counted likewise. A percentage is null where the mean size is within the margin. Agreement between methods doesn't show that they're right.", "quantities": [{"quantity": "the inhibitor's binding energy on the first clean surface less that on the second, in eV, which is negative where the first binds it more strongly", "methods_and_checks": ["Plane-wave PAW DFT, on periodic slabs. Learned potentials quenched any glass and proposed the poses and paths, and r²SCAN+rVV10 refined the lowest, so it gives the structures, bond lengths and charges. The other functionals' energies are single points on those structures, with hybrids only where the slab has a gap. A lower pose or path may exist, and only a few sorts of first reaction were searched. This method's transition states missed our check against measurements: r²SCAN+rVV10 put 18 of 19, mostly of small molecules on silicon and metals, lower against the gas than experiments do, and was off by 0.38 eV on average (76% of their mean size, or 3.7 decades in a rate at 250 °C), and rev-vdW-DF2 by 0.30 eV (59%). A second check judged r²SCAN+rVV10's mean errors by pass marks that we fixed beforehand. Its measurements are mostly of small molecules, and its desorptions mostly of weakly bound ones, near 200 K. The 55 free-energy barriers to desorption from metals were 22% off, mostly too high, which passes, but is no better than guessing one value for all (rev-vdW-DF2 was 30% off, mostly too low, and misses). Without Au and Ag r²SCAN+rVV10's error is 32%, which would miss. The 31 on bare oxides and graphite were 18% off, which passes (rev-vdW-DF2 was 29% off, and misses). The 20 prefactors of desorption were 1.5 decades off, mostly too high, which only just passes, but is no better than guessing one value for all. The 16 free-energy barriers to a first reaction on metals were 26% off, mostly too low, which misses (rev-vdW-DF2 was 26% off, mostly too low, and misses). The 14 free-energy barriers to a layer's decomposition on metals were 51% off, mostly too high, which misses, and is no better than guessing one value for all (rev-vdW-DF2 was 50% off, and misses). The worst was four times too high, in a perfect layer that left its fragments no free site, and 3 more layers gave no value. The 10 chances that a precursor reacts at a collision were 4.2 decades off, too high in 8, which misses, and is no better than guessing one value for all (rev-vdW-DF2 was 4.0 decades off, too high in 8, and misses). About half of those references are our estimates from the dose that saturates a face, whereas the calculation is for its best site. The 12 chances that H₂ or CH₄ reacts at a collision with a metal were 1.6 decades off, too high in 12, which passes (rev-vdW-DF2 was 1.0 decades off, too high in 10, and passes). The 43 full layers' densities were 27% off, which misses. On metals the outcome was right for 42 of 43 molecules that react on heating, and 18 of 27 that leave whole, which misses. Another 5 of its slowest cases hadn't ended. No rate was checked for a precursor of Mo, Ru or Hf, on a native oxide, or for any precursor on a layer. These are calculated steps on ideal slabs, and no forecast of whether or where a film grows, even where the methods agree. A rule that we built on such steps called 22 of 50 published cases of selective deposition rightly (44%), where always saying “no selectivity” gets 25."], "members": [{"member": "AlN(0001), with NH₂ on three in four of the top Al atoms and NH₃ on the rest", "r²SCAN+rVV10": -1.04, "rev-vdW-DF2": -0.71, "optB88-vdW": -0.58}, {"member": "amorphous HfO₂ with 6.7 OH per nm²", "r²SCAN+rVV10": -0.31, "rev-vdW-DF2": -0.23, "optB88-vdW": 0.0}, {"member": "amorphous SiO₂ with 4.1 OH per nm²", "r²SCAN+rVV10": -0.44, "rev-vdW-DF2": -0.07, "optB88-vdW": 0.13}, {"member": "amorphous Ta₂O₅ with 4.7 OH per nm²", "r²SCAN+rVV10": -0.24, "rev-vdW-DF2": -0.1, "optB88-vdW": 0.14}, {"member": "amorphous TiO₂ with 4.1 OH per nm²", "r²SCAN+rVV10": -0.47, "rev-vdW-DF2": -0.26, "optB88-vdW": -0.09}, {"member": "hydroxylated monoclinic ZrO₂(-111), with 4.5 bridging OH per nm²", "note": "Its binding on ZrO₂ has these doubts. The face has rearranged under the bound molecule, in that 1 of its Zr–O bonds parted. The binding includes that, and no barrier to it was searched for.", "r²SCAN+rVV10": 0.38, "rev-vdW-DF2": 0.39, "optB88-vdW": 0.44}, {"member": "methylated amorphous SiO₂ (a model of SiOCH), with 2.8 Si–CH₃ and 1.4 OH per nm²", "r²SCAN+rVV10": -0.86, "rev-vdW-DF2": -0.5, "optB88-vdW": -0.31}, {"member": "β-Si₃N₄(0001) with 6.0 OH and 6.0 NH per nm²", "r²SCAN+rVV10": -0.8, "rev-vdW-DF2": -0.49, "optB88-vdW": -0.35}], "agreement": {"margin": 0.05, "all methods": {"on_each_member's_sign": {"agree": 5, "disagree": 2, "too_close_to_tell": 1}, "on_each_pair's_order": {"agree": 23, "disagree": 1, "too_close_to_tell": 4}}, "rev-vdW-DF2 against r²SCAN+rVV10": {"on_each_member's_sign": {"agree": 8, "disagree": 0}, "on_each_pair's_order": {"agree": 23, "disagree": 1, "too_close_to_tell": 4}, "mean_difference": 0.226, "mean_absolute_difference_as_percent_of_the_mean_size": 39.9, "mean_absolute_difference_in_changes_between_members_as_percent_of_their_mean_size": 31.6}, "optB88-vdW against r²SCAN+rVV10": {"on_each_member's_sign": {"agree": 5, "disagree": 2, "too_close_to_tell": 1}, "on_each_pair's_order": {"agree": 24, "disagree": 1, "too_close_to_tell": 3}, "mean_difference": 0.395, "mean_absolute_difference_as_percent_of_the_mean_size": 69.6, "mean_absolute_difference_in_changes_between_members_as_percent_of_their_mean_size": 34.9}}}]}